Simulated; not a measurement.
{"series": "Hf(N(CH3)2)2*, on the clean faces of conductors", "what_changes": "the face", "about": "These values are gathered from the members' own records, and the series may have further members that aren't given here. A pair of members is compared in the methods that have both. The methods disagree on it if two put it in opposite orders, each by more than any stated margin, and it's otherwise too close to tell if one is within that margin. Signs are counted likewise. A percentage is null where the mean size is within the margin. Agreement between methods doesn't show that they're right.", "quantities": [{"quantity": "the energy of Hf(solid) + 4 CH4(g) + 2 NH3(g) → Hf(N(CH3)2)2* + 5 H2(g), in eV", "methods_and_checks": ["Plane-wave PAW DFT. rev-vdW-DF2 made the structures and vibrations, from starts that learned potentials proposed, and r²SCAN+rVV10, optB88-vdW and RPBE are single points on those structures. optB88-vdW is close kin to rev-vdW-DF2, so their agreement shows little, and RPBE has no dispersion, so it binds large fragments too weakly. A star marks what is adsorbed. Each fragment is alone in its cell on a clean face, where a film that grows is crowded and rough. Energies are electronic, with no zero-point energy unless they say so. Against 9 binding energies of H, O and small molecules on Ru, Rh and Ir, derived from measurements, the mean absolute error was 0.33 eV (29% of the mean size) in rev-vdW-DF2, 0.49 (43%) in r²SCAN+rVV10, 0.33 (29%) in optB88-vdW and 0.29 (25%) in RPBE. In rev-vdW-DF2, all of them were too strong. RPBE's error is mostly that of NH₃ and two alkanes, which it binds too weakly or not at all. In rev-vdW-DF2, 7 differences between them of over 0.2 eV (0.61 on average) were 25% off, and 100% had the right sign. So rev-vdW-DF2 missed our pass mark (0.2 eV and 25%, with differences under 50% off and 85% right in sign). Trends between faces are barely tested. No measured case had a halogen, a precursor or a large ligand, or was on Mo or a compound. In all 26 whole reactions that were checked against tabulated enthalpies (of metal halides, carbonyls and RuO₄), all four methods put the way from the gaseous precursor to the film too far uphill, by a mean 1.6 to 1.9 eV a molecule (47% to 57% of the mean size). Their spread doesn't show this error, and how it's shared among the steps is unknown."], "members": [{"member": "HfN(100)", "rev-vdW-DF2": 1.3, "r²SCAN+rVV10": 1.37, "optB88-vdW": 0.92, "RPBE": 3.84}, {"member": "HfSi(210)", "rev-vdW-DF2": 1.32, "r²SCAN+rVV10": 1.63, "optB88-vdW": 1.17, "RPBE": 3.59}], "agreement": {"margin": 0.05, "all methods but RPBE": {"on_each_member's_sign": {"agree": 2, "disagree": 0}, "on_each_pair's_order": {"agree": 0, "disagree": 0, "too_close_to_tell": 1}}, "all methods": {"on_each_member's_sign": {"agree": 2, "disagree": 0}, "on_each_pair's_order": {"agree": 0, "disagree": 1}}, "r²SCAN+rVV10 against rev-vdW-DF2": {"on_each_member's_sign": {"agree": 2, "disagree": 0}, "on_each_pair's_order": {"agree": 0, "disagree": 0, "too_close_to_tell": 1}, "mean_difference": 0.19, "mean_absolute_difference_as_percent_of_the_mean_size": 14.5, "mean_absolute_difference_in_changes_between_members_as_percent_of_their_mean_size": null}, "optB88-vdW against rev-vdW-DF2": {"on_each_member's_sign": {"agree": 2, "disagree": 0}, "on_each_pair's_order": {"agree": 0, "disagree": 0, "too_close_to_tell": 1}, "mean_difference": -0.265, "mean_absolute_difference_as_percent_of_the_mean_size": 20.2, "mean_absolute_difference_in_changes_between_members_as_percent_of_their_mean_size": null}, "RPBE against rev-vdW-DF2": {"on_each_member's_sign": {"agree": 2, "disagree": 0}, "on_each_pair's_order": {"agree": 0, "disagree": 0, "too_close_to_tell": 1}, "mean_difference": 2.4, "mean_absolute_difference_as_percent_of_the_mean_size": 183.6, "mean_absolute_difference_in_changes_between_members_as_percent_of_their_mean_size": null}}}]}